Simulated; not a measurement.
{"formula": "Li5VO4F", "space_group": "Cc", "property": "orbital make-up of the electronic states", "method": {"name": "r²SCAN+U (U = 1 eV on V), with Löwdin's projections of the states", "program": "our DFT code", "known_error": "In our tests on eleven compounds of Cr to Ni, VASP's U, which acts on other orbitals than our DFT code's, gave the d states 1 to 9 points more of the valence edge, in one made the lowest empty state another band's, and moved the d states' centre up by up to 0.4 eV and the anion's p down by up to 0.6 in the five where those were compared, while another choice of orbitals often changes a share by 10 to 60% of itself."}, "notes": ["Our DFT code projects the states on free atoms' orbitals, made orthogonal by Löwdin's method, and our own script averages over energy, so counts and shares are approximate.", "A shell's centre is the mean energy of the middle 80% of its filled states, over all its element's atoms, and its marks are the means around their 10% and 90% points. Its count includes its share of the bonds, so a formally empty shell has one too.", "What a shell has below the lowest energy that is counted, as in the 2s bands of N, O and F, is left out, so its count can be short.", "Energies are from the valence-band top, and states are counted down to −12 eV. A shell may have gaps between its marks, so its centre is a mean and needn't be a level. Weight in a distant band can pull a mark far out, and the centre too.", "The U lowers the filled states of the shell that it acts on and raises the empty ones, so these figures depend on its size.", "The shares of the highest filled and the lowest empty state are means over any states that are degenerate with them. Those within 0.3 eV can differ, since a flatter band nearby can outweigh that state.", "The rest of the states lies in shells that aren't named, such as most elements' outer s, or in no orbital, as between the atoms. Most metals' empty p shells aren't projected on, so their neighbours' counts and shares take in part of that weight.", "The remaining notes are on the crystal's structure and ground state.", "r²SCAN+U can choose the wrong magnetic order, or give one to a crystal that really has none.", "A U can give moments to a compound with one d electron that really has none, as it does the metal SrVO₃, and VO₂, whose ions really pair."], "caution": "The crystal's structure or ground state is in some doubt; see the notes after the results.", "structure": {"cell": {"a": 5.672, "b": 8.826, "c": 8.794, "beta": 102.08}, "sites": [["Li", "4a", 0, 0.1188, 0], ["Li", "4a", 0.048, 0.3445, 0.4897], ["Li", "4a", 0.1611, 0.1685, 0.2995], ["Li", "4a", 0.3002, 0.3366, 0.1172], ["Li", "4a", 0.3493, 0.1187, 0.6095], ["V", "4a", 0.1307, 0.409, 0.7855], ["O", "4a", 0.0278, 0.3404, 0.9487], ["O", "4a", 0.183, 0.3887, 0.3083], ["O", "4a", 0.3239, 0.3387, 0.6665], ["O", "4a", 0.3461, 0.1095, 0.1391], ["F", "4a", 0.0194, 0.1171, 0.4824]], "relaxed_in": "r²SCAN+U (U = 1 eV on V)", "starting_structure": "a calculated one from the Materials Project"}, "values": {"filled_shells": {"V 3d": {"electrons_per_atom": 3.1, "centre_eV": -4.16, "lower_mark_eV": -5.9, "upper_mark_eV": -0.1}, "O 2p": {"electrons_per_atom": 5.2, "centre_eV": -4.19, "lower_mark_eV": -5.6, "upper_mark_eV": -2.9}, "F 2p": {"electrons_per_atom": 5.8, "centre_eV": -6.5, "lower_mark_eV": -6.8, "upper_mark_eV": -5.0}}, "shares_within_0.3_eV_of_the_valence_band_top_percent": {"V 3d": 65, "O 2p": 31, "the rest": 4}, "shares_within_0.3_eV_of_the_conduction_band_bottom_percent": {"V 3d": 74, "O 2p": 22, "the rest": 4}, "shares_of_the_highest_filled_state_percent": {"V 3d": 63, "O 2p": 33, "the rest": 4}, "shares_of_the_lowest_empty_state_percent": {"V 3d": 74, "O 2p": 18, "the rest": 8}, "other_spins_edge_below_the_valence_band_top_eV": 2.63, "other_spins_edge_above_the_conduction_band_bottom_eV": 0.73, "top_and_bottom_have_opposite_spins": false}, "ground_state": {"method": "r²SCAN+U", "program": "our DFT code", "energy_above_hull_meV_per_atom": 57, "magnetic_order": "ferromagnetic", "kind_of_order_is_decided_in_this_method": false}, "notes_on_the_results": {"notes": ["The remaining notes are on the crystal's structure and ground state.", "The magnetic order is undecided, since the lowest states are too close to rank with confidence.", "The gap depends on the order: in r²SCAN+U and on the same k-points, another state, with opposed spins and no net moment, has a gap that is 0.09 eV wider.", "The electrons with a U may settle in several states, and this is the lowest that a search found in this cell."]}, "run_times": {"this_property": ["Our DFT code, r²SCAN+U single point with density of states (22 atoms, 108 k-points, 1,008-point k-mesh for the density of states, spin-polarised): 58 s on 16 vCPUs (AMD EPYC)."]}}